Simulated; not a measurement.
{"material": "amorphous SiO₂/largely crystalline HfO₂ with an oxide layer of 50% Po and 50% Zr", "family": "dipole layers between amorphous silica and largely crystalline hafnia", "design": {"dopant": "Zr", "codopant": "Po", "share": 50}, "added_cations_1e14_per_cm2": {"Po": 3.63, "Zr": 3.63}, "method": "Learned potentials made this structure. NEP89 quenched the two films, and PET-MAD relaxed them, and then, with every mass set to 25 u, melted the middle of the stack at 5000 K, held it at 3200 K for 4.5 ps, cooled it to 1400 K in 9 ps and then to 100 K, and relaxed it. r²SCAN at 500 eV (PAW, Γ point, dipole correction) then relaxed it for up to 12 steps, towards 0.12 eV/Å. Atoms tagged 0 stayed where the potentials put them, and those tagged 2 moved as one body. The undoped stacks' and crystalline oxides' values were calculated beforehand in the DFT code, with the same PAW files. A threshold shift is the vacuum step of a blank, which is the same stack with a layer of HfO₂, less this stack's.", "check_against_measurements": "This method missed its check: for six elements, differences between mean shifts were 0.32 V off, where 0.25 was allowed and predicting no change gives 0.44. That supports a large change's direction, and not its size. The other quantities are unchecked. No measured shift was compared for Po. No measured shift was compared for Zr.", "limits": "There is no silicon channel, gate metal or fixed charge, and the layer was put at the interface by hand. The potentials have no explicit long-range electrostatics. PET-MAD's energies favour large dipoles more than r²SCAN's do, so it probably exaggerates differences between layers. The slab's free faces can set its gap. The melt's height is fixed by an assumed volume for each oxide, which the added thickness mostly repeats.", "note": "This is one small glass. Its step scatters from glass to glass by 0.6 to 1.2 V, depending on the layer, so only the mean of many is a prediction. A state's shares are as the DFT code divides it among the atoms, and another division would give other shares.", "zero_of_the_shifts": "The blank only adds HfO₂ to HfO₂, which should shift nothing, yet its vacuum step lies 0.26 ± 0.05 V from that of the stack with no layer, for an unknown cause. So the zero of these shifts is unsure by about that much, and those from the blank were mostly more negative than the measured ones.", "threshold_shift_of_all_cells_V": {"mean": -0.656, "standard_error": 0.065, "cells": 125, "mean_from_the_stack_with_no_layer": -0.385}, "r2SCAN": {"vacuum_step_hafnia_less_silica_eV": -1.661, "slab_gap_eV": 2.877, "highest_filled_state_shares": {"Si": 0.06, "O": 0.94, "Hf": 0.0, "Po": 0.0, "Zr": 0.0}, "lowest_empty_state_shares": {"Si": 0.01, "O": 0.46, "Hf": 0.05, "Po": 0.41, "Zr": 0.06}, "threshold_shift_V": -0.18, "largest_force_left_eV_per_angstrom": 0.271, "dopants": {"Po": {"effective_coordination_number": 4.08, "oxygen_bond_angstrom": 2.129, "share_of_its_oxygens_on_Si": 0.15, "share_of_its_oxygens_on_Hf": 0.54}, "Zr": {"effective_coordination_number": 4.47, "oxygen_bond_angstrom": 2.018, "share_of_its_oxygens_on_Si": 0.25, "share_of_its_oxygens_on_Hf": 0.44}}, "Si_O_Si_bridges": 44, "oxygens_on_one_Si": 7, "O_O_bonds": 0}, "structure_from_the_learned_potentials": {"cell_angstrom": [10.5, 10.5, 29.0], "elements": "Si O O O O Si Si O O O Si O Si O O Si Si O Si Si O O O O O O O Si O O Si O O O O O O O Si O Si Si O O Si O Si O O O O Si O O O O Si O O O Si O O Si O O Si O O Si Si Si O O O O Hf O O Hf Hf O O O O O Hf O O O O O Hf O O O Hf O O O O O O Hf O O Hf Hf Hf O O O O O Hf O O Hf Hf Hf O O Hf O O Hf O O O O Hf Hf O O Hf O Hf O Hf Hf O Hf Hf O O O O O O O Po Zr Po Po O Zr Po O Zr O O O O Zr O O O O", "tags": "111110100100100011010101010011010011110010011010100100100001111001011011112111211211121112121122212211112122121221111112222221212122112222122222111111111111111111111111", "positions_angstrom": [[9.437, 4.253, 11.27], [2.159, 8.416, 14.206], [6.164, 9.311, 12.495], [1.329, 9.085, 11.818], [0.234, 4.21, 12.222], [1.683, 9.349, 5.773], [9.364, 6.488, 9.453], [3.358, 4.165, 8.369], [4.925, 0.256, 5.531], [8.841, 7.24, 10.789], [9.61, 0.079, 5.958], [5.833, 0.377, 7.998], [3.5, 1.43, 11.215], [0.012, 7.313, 8.65], [5.95, 8.423, 5.201], [5.747, 9.278, 8.268], [7.476, 2.325, 9.715], [4.263, 2.429, 12.23], [7.364, 8.308, 6.046], [8.784, 1.222, 11.69], [2.105, 6.207, 7.617], [2.608, 4.253, 12.955], [8.967, 1.576, 5.78], [9.961, 0.258, 11.213], [4.511, 8.769, 7.322], [5.643, 9.026, 9.826], [7.072, 8.589, 7.629], [4.584, 9.181, 5.728], [1.356, 10.301, 9.524], [4.108, 10.453, 11.387], [1.116, 0.447, 8.078], [6.394, 3.391, 9.863], [8.209, 4.13, 6.47], [3.106, 8.949, 5.05], [1.479, 6.545, 12.483], [4.551, 5.073, 11.654], [3.904, 1.766, 15.579], [8.828, 1.346, 13.272], [8.014, 2.541, 6.702], [8.266, 6.064, 8.37], [1.16, 8.032, 13.007], [0.682, 6.831, 7.245], [0.907, 7.991, 6.167], [1.929, 1.206, 11.662], [7.709, 6.53, 11.77], [1.533, 2.036, 8.063], [1.024, 10.476, 11.081], [8.243, 2.182, 8.274], [1.917, 5.116, 10.343], [2.145, 10.183, 7.085], [6.48, 2.259, 6.294], [5.078, 9.173, 11.333], [10.131, 0.107, 7.515], [10.202, 5.732, 6.589], [7.497, 0.972, 10.705], [7.892, 6.78, 5.876], [8.597, 5.654, 6.82], [3.987, 2.076, 7.103], [8.492, 9.428, 5.638], [8.216, 4.988, 12.001], [4.224, 3.966, 12.755], [3.966, 6.393, 9.445], [9.875, 5.014, 9.93], [5.31, 1.259, 6.735], [0.48, 10.253, 5.079], [3.55, 1.93, 9.704], [3.064, 2.584, 8.301], [4.25, 7.782, 11.616], [6.396, 6.592, 10.841], [2.675, 5.5, 8.936], [4.784, 6.433, 10.842], [1.606, 5.041, 11.944], [1.728, 10.273, 18.44], [0.776, 5.225, 16.168], [1.866, 9.294, 22.136], [0.261, 7.81, 16.459], [7.108, 9.288, 18.805], [5.423, 8.212, 18.306], [8.865, 9.294, 22.135], [3.616, 9.257, 18.525], [1.809, 6.63, 19.854], [3.617, 8.968, 23.949], [3.567, 7.912, 20.079], [10.062, 10.296, 16.248], [0.057, 0.245, 20.324], [1.862, 1.322, 21.935], [0.023, 3.979, 17.956], [0.062, 5.526, 20.402], [3.702, 5.364, 20.262], [5.366, 4.043, 22.135], [0.282, 2.661, 19.566], [8.866, 4.046, 22.138], [5.35, 6.781, 19.824], [3.219, 9.42, 16.443], [3.615, 1.275, 23.889], [0.115, 6.527, 23.899], [3.617, 10.407, 22.418], [5.419, 2.845, 17.953], [7.116, 6.526, 23.894], [1.867, 4.046, 22.133], [8.731, 0.127, 18.453], [7.004, 0.164, 20.318], [3.69, 0.109, 20.177], [5.364, 1.577, 19.806], [0.118, 3.716, 23.948], [2.512, 7.455, 17.997], [5.365, 7.822, 23.525], [0.115, 10.409, 22.419], [7.205, 4.201, 18.449], [7.114, 3.716, 23.95], [5.474, 0.231, 18.167], [0.115, 8.97, 23.948], [8.863, 1.322, 21.938], [3.544, 2.601, 19.833], [3.604, 4.167, 18.533], [7.57, 1.574, 15.902], [3.519, 4.81, 16.489], [8.904, 1.6, 19.798], [8.969, 6.752, 19.784], [8.865, 7.822, 23.525], [8.867, 6.574, 21.941], [3.617, 6.526, 23.897], [5.365, 2.571, 23.524], [5.363, 1.321, 21.938], [0.115, 1.276, 23.891], [1.799, 1.309, 19.772], [7.114, 8.967, 23.949], [8.642, 8.119, 18.196], [5.363, 6.569, 21.941], [8.0, 8.547, 15.489], [8.866, 2.571, 23.524], [1.865, 7.823, 23.528], [5.54, 10.173, 15.23], [7.151, 5.411, 20.166], [0.116, 5.161, 22.426], [5.367, 9.293, 22.132], [3.617, 5.16, 22.423], [7.116, 1.275, 23.895], [10.333, 9.394, 18.025], [7.116, 5.158, 22.423], [1.864, 6.574, 21.944], [1.866, 2.571, 23.52], [7.117, 10.409, 22.421], [3.616, 3.717, 23.948], [7.581, 7.099, 13.272], [1.435, 1.093, 14.84], [9.012, 2.724, 10.876], [7.128, 7.908, 20.222], [10.139, 8.015, 13.598], [5.248, 7.089, 15.099], [9.261, 7.038, 15.162], [9.423, 1.294, 15.281], [2.135, 6.793, 16.112], [3.18, 10.36, 14.699], [5.044, 4.161, 14.114], [5.736, 1.331, 16.435], [2.028, 3.002, 15.557], [7.052, 2.691, 19.98], [5.398, 5.256, 15.791], [5.333, 5.425, 18.248], [10.406, 2.883, 16.106], [8.753, 2.884, 18.184], [1.748, 5.018, 18.628], [6.345, 8.544, 14.334], [9.027, 5.38, 18.267], [7.116, 4.663, 16.424], [2.104, 2.746, 17.596], [0.258, 7.913, 19.527]]}, "structure_after_r2SCAN": {"cell_angstrom": [10.5, 10.5, 29.0], "elements": "Si O O O O Si Si O O O Si O Si O O Si Si O Si Si O O O O O O O Si O O Si O O O O O O O Si O Si Si O O Si O Si O O O O Si O O O O Si O O O Si O O Si O O Si O O Si Si Si O O O O Hf O O Hf Hf O O O O O Hf O O O O O Hf O O O Hf O O O O O O Hf O O Hf Hf Hf O O O O O Hf O O Hf Hf Hf O O Hf O O Hf O O O O Hf Hf O O Hf O Hf O Hf Hf O Hf Hf O O O O O O O Po Zr Po Po O Zr Po O Zr O O O O Zr O O O O", "tags": "111110100100100011010101010011010011110010011010100100100001111001011011112111211211121112121122212211112122121221111112222221212122112222122222111111111111111111111111", "positions_angstrom": [[9.314, 4.302, 11.292], [1.839, 8.421, 14.036], [6.14, 9.567, 12.38], [0.733, 9.134, 11.844], [0.156, 4.094, 12.171], [1.683, 9.349, 5.773], [9.325, 6.552, 9.461], [3.358, 4.165, 8.369], [4.925, 0.256, 5.531], [8.763, 7.327, 10.776], [9.61, 0.079, 5.958], [5.833, 0.377, 7.998], [3.324, 1.38, 11.196], [0.012, 7.313, 8.65], [5.95, 8.423, 5.201], [5.747, 9.278, 8.268], [7.295, 2.397, 9.594], [4.017, 2.419, 12.229], [7.364, 8.308, 6.046], [8.554, 1.285, 11.538], [2.105, 6.207, 7.617], [2.507, 4.426, 12.918], [8.967, 1.576, 5.78], [9.779, 0.506, 10.878], [4.511, 8.769, 7.322], [5.574, 9.018, 9.811], [7.072, 8.589, 7.629], [4.584, 9.181, 5.728], [1.328, 10.251, 9.515], [3.908, 10.389, 11.378], [1.116, 0.447, 8.078], [6.164, 3.416, 9.574], [8.209, 4.13, 6.47], [3.106, 8.949, 5.05], [1.148, 6.582, 12.251], [4.57, 5.05, 11.648], [3.47, 1.868, 15.33], [8.637, 1.293, 13.118], [8.014, 2.541, 6.702], [8.266, 6.064, 8.37], [0.722, 7.975, 12.954], [0.682, 6.831, 7.245], [0.907, 7.991, 6.167], [1.759, 1.147, 11.655], [7.609, 6.608, 11.738], [1.533, 2.036, 8.063], [0.784, 10.499, 11.004], [8.243, 2.182, 8.274], [1.874, 5.041, 10.293], [2.145, 10.183, 7.085], [6.48, 2.259, 6.294], [5.026, 9.231, 11.298], [10.131, 0.107, 7.515], [10.202, 5.732, 6.589], [7.251, 1.054, 10.589], [7.892, 6.78, 5.876], [8.597, 5.654, 6.82], [3.987, 2.076, 7.103], [8.492, 9.428, 5.638], [8.185, 5.11, 12.08], [4.084, 3.97, 12.713], [3.892, 6.44, 9.505], [9.824, 5.096, 10.001], [5.31, 1.259, 6.735], [0.48, 10.253, 5.079], [3.484, 1.89, 9.704], [3.064, 2.584, 8.301], [4.351, 7.778, 11.709], [6.381, 6.534, 10.687], [2.675, 5.5, 8.936], [4.785, 6.427, 10.849], [1.442, 5.058, 11.854], [1.48, 10.508, 18.188], [0.357, 5.518, 15.942], [1.536, 9.464, 21.841], [0.074, 8.086, 16.461], [6.781, 9.475, 18.484], [5.101, 8.385, 18.029], [8.534, 9.464, 21.839], [3.312, 9.432, 18.285], [1.505, 6.811, 19.586], [3.286, 9.138, 23.654], [3.281, 8.126, 19.879], [9.788, 10.482, 16.167], [-0.273, 0.394, 19.965], [1.532, 1.492, 21.639], [-0.297, 4.208, 17.706], [-0.273, 5.673, 20.084], [3.373, 5.555, 19.965], [5.035, 4.213, 21.84], [-0.045, 2.845, 19.317], [8.536, 4.216, 21.843], [5.019, 6.978, 19.55], [2.844, 9.516, 16.221], [3.285, 1.445, 23.594], [-0.216, 6.698, 23.604], [3.287, 10.577, 22.123], [5.096, 3.041, 17.614], [6.785, 6.696, 23.599], [1.536, 4.216, 21.838], [8.357, 0.352, 18.226], [6.615, 0.311, 20.024], [3.39, 0.308, 19.904], [5.046, 1.733, 19.515], [-0.212, 3.886, 23.653], [2.292, 7.608, 17.806], [5.035, 7.992, 23.23], [-0.216, 10.579, 22.124], [6.872, 4.392, 18.175], [6.784, 3.886, 23.655], [5.143, 0.411, 17.84], [-0.216, 9.14, 23.653], [8.533, 1.492, 21.643], [3.246, 2.798, 19.562], [3.277, 4.346, 18.243], [7.228, 1.722, 15.644], [3.162, 4.956, 16.207], [8.574, 1.83, 19.535], [8.655, 6.943, 19.515], [8.534, 7.992, 23.23], [8.536, 6.744, 21.645], [3.286, 6.696, 23.602], [5.034, 2.741, 23.229], [5.033, 1.491, 21.643], [-0.215, 1.446, 23.596], [1.519, 1.556, 19.482], [6.783, 9.138, 23.654], [8.371, 8.307, 17.881], [5.033, 6.739, 21.646], [7.65, 8.846, 15.374], [8.535, 2.741, 23.229], [1.534, 7.993, 23.233], [5.078, 10.333, 14.912], [6.839, 5.592, 19.872], [-0.215, 5.331, 22.13], [5.036, 9.463, 21.837], [3.286, 5.33, 22.128], [6.786, 1.445, 23.6], [10.062, 9.697, 17.994], [6.786, 5.328, 22.128], [1.534, 6.744, 21.648], [1.535, 2.741, 23.225], [6.786, 10.579, 22.126], [3.285, 3.887, 23.653], [7.206, 7.189, 13.169], [1.043, 1.246, 14.642], [8.7, 2.857, 10.852], [6.826, 8.091, 19.897], [9.834, 7.704, 13.748], [4.885, 7.241, 14.928], [8.932, 7.245, 15.568], [9.134, 1.411, 15.127], [1.854, 6.974, 15.926], [2.813, 10.456, 14.499], [4.884, 4.076, 14.094], [5.375, 1.505, 16.093], [1.668, 3.11, 15.33], [6.706, 2.868, 19.696], [5.092, 5.425, 15.606], [4.991, 5.608, 17.958], [10.065, 3.069, 15.906], [8.439, 3.127, 17.948], [1.437, 5.222, 18.331], [6.101, 8.648, 14.153], [8.722, 5.641, 17.94], [6.863, 4.952, 16.203], [1.784, 2.896, 17.37], [-0.063, 8.109, 19.355]]}, "run_times": ["melt and quench of 2 cells with the learned potential PET-MAD, 64 runs (168 atoms): 2,238 to 5,325 s each on 4 vCPUs (AMD EPYC, Intel Xeon).", "r²SCAN relaxation, 127 runs (168 atoms): 553 to 5,381 s each on 16 vCPUs (AMD EPYC, Intel Xeon).", "HSE06 single point, 4 runs (168 atoms): 785 to 1,457 s each on 16 vCPUs (AMD EPYC, Intel Xeon)."]}